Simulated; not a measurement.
{"formula": "HfVRh4Zn2", "space_group": "P4/mmm", "property": "orbital make-up of the electronic states", "method": {"name": "r²SCAN, with Löwdin's projections of the states", "program": "our DFT code", "known_error": "In our tests on 61 crystals, our DFT code and VASP agreed within 0.05 eV on a centre and 1 point on a share nine times in ten, but another choice of orbitals often changes a share by 10 to 60% of itself, and typically moves a centre by 0.1 eV, or by 0.3 for an early metal's d and 0.7 for a metal's p."}, "notes": ["Our DFT code projects the states on free atoms' orbitals, made orthogonal by Löwdin's method, and our own script averages over energy, so counts and shares are approximate.", "A shell's centre is the mean energy of the middle 80% of its filled states, over all its element's atoms, and its marks are the means around their 10% and 90% points. Its count includes its share of the bonds, so a formally empty shell has one too.", "In our tests against measurement (in arXiv:1505.05245 and arXiv:2007.11150), r²SCAN put the d states of Zn and Cd 1.6 to 3.2 eV too high.", "Energies are from the Fermi level, and states are counted down to −12 eV, or −17 for Hf 5d, V 3d and Zn 3d. A shell may have gaps between its marks, so its centre is a mean and needn't be a level. Weight in a distant band can pull a mark far out, and the centre too.", "Densities of states are of both spins, and are converged to about 5%, except beside narrow peaks and in dips. Those at the Fermi level are averaged over about 0.1 eV, so beside a steep edge they take in its tail.", "The rest of the states lies in shells that aren't named, such as most elements' outer s, or in no orbital, as between the atoms. Most metals' empty p shells aren't projected on, so their neighbours' counts and shares take in part of that weight.", "These states are calculated without spin–orbit coupling, which would split Hf 5d.", "The remaining notes are on the crystal's structure and ground state.", "r²SCAN can give a metal moments that are too large, or that the real one lacks, and can choose the wrong order."], "caution": "The crystal's structure or ground state is in some doubt; see the notes after the results.", "structure": {"cell": {"a": 4.291, "c": 6.19}, "sites": [["Hf", "1a", 0, 0, 0], ["V", "1d", 0.5, 0.5, 0.5], ["Rh", "4i", 0, 0.5, 0.2645], ["Zn", "1b", 0, 0, 0.5], ["Zn", "1c", 0.5, 0.5, 0]], "relaxed_in": "r²SCAN", "starting_structure": "a calculated one from the Open Quantum Materials Database"}, "values": {"filled_shells": {"Hf 5d": {"electrons_per_atom": 3.0, "centre_eV": -3.43, "lower_mark_eV": -6.2, "upper_mark_eV": -1.1}, "V 3d": {"electrons_per_atom": 3.8, "centre_eV": -2.71, "lower_mark_eV": -4.9, "upper_mark_eV": -0.4}, "Rh 4d": {"electrons_per_atom": 8.4, "centre_eV": -3.14, "lower_mark_eV": -5.1, "upper_mark_eV": -1.6}, "Zn 3d": {"electrons_per_atom": 10.0, "centre_eV": -7.39, "lower_mark_eV": -7.5, "upper_mark_eV": -6.6}}, "states_at_the_fermi_level_per_eV_per_atom": 0.42, "mean_states_per_eV_per_atom_in_ranges_from_the_fermi_level": {"−1.5 to 0 eV": 0.47, "−0.3 to 0 eV": 0.42, "0 to 0.3 eV": 0.61, "0 to 1.5 eV": 0.85}, "shares_at_the_fermi_level_percent": {"Rh 4d": 44, "V 3d": 38, "Hf 5d": 6, "the rest": 10}, "states_at_the_fermi_level_per_eV_per_atom_of_its_element": {"Hf 5d": 0.22, "V 3d": 1.28, "Rh 4d": 0.37, "Zn 3d": 0.005}}, "ground_state": {"method": "r²SCAN", "program": "our DFT code", "energy_above_hull_meV_per_atom": 16, "magnetic_order": "ferromagnetic", "kind_of_order_is_decided_in_this_method": false}, "notes_on_the_results": {"notes": ["Within 1.5 eV of the Fermi level the density of states, per eV and atom and averaged over about 0.1 eV, is highest (1.29) at +0.65 eV. It stays above half of that from +0.18 to +1.33 eV. Within 1.5 eV of the Fermi level it is lowest (0.16) at −0.45 eV.", "The remaining notes are on the crystal's structure and ground state.", "The magnetic order is undecided, since the lowest states are too close to rank with confidence."]}, "run_times": {"this_property": ["Our DFT code, r²SCAN single point with density of states (8 atoms, 384 k-points, 2,475-point k-mesh for the density of states, spin-polarised): 35 s on 16 vCPUs (AMD EPYC)."]}}